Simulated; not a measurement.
{"formula": "Pd14AuTe", "space_group": "Amm2", "property": "magnetic ground state among collinear orders", "method": {"name": "r²SCAN", "program": "dft", "known_error": "On metals with no moment on V to Ni or in an f shell in our tests, it told rightly whether a magnet has a net moment or is an antiferromagnet in 4 of 7, gave moments to 7 of 18 that have no magnetic order, and made weak magnets' moments several times too large. Its competing phases and elements may have used any of our builds. Put on one zero, their energies agreed within 0.13 meV per atom in nine of ten, but about one magnetic run in fifty ended in another state."}, "notes": ["The moments are spins alone, and a site's is that within a sphere whose radius is about 0.4 of its atom's shortest bond.", "A label such as Pd1 counts that element's sites, in the structure's order.", "The values with spin–orbit coupling rest on a further run, with no atom moved and the spins started along c. All the others leave it out."], "caution": "Some of these results are doubtful; see the notes after them.", "structure": {"cell": {"a": 9.094, "b": 5.783, "c": 9.452}, "sites": [["Pd", "2a", 0, 0, 0], ["Pd", "2a", 0, 0, 0.4964], ["Pd", "4c", 0.2447, 0, 0.6756], ["Pd", "4c", 0.2458, 0, 0.1792], ["Pd", "4d", 0, 0.249, 0.7484], ["Pd", "4e", 0.5, 0.2489, 0.6096], ["Pd", "8f", 0.249, 0.247, 0.9282], ["Au", "2b", 0.5, 0, 0.3575], ["Te", "2b", 0.5, 0, 0.8589]], "relaxed_in": "r²SCAN", "starting_structure": "a calculated one from the Alexandria database"}, "values": {"magnetic_order": "ferromagnetic", "kind_of_order_is_decided_in_this_method": false, "net_moment_μB_per_formula_unit": 2.39, "magnetisation_T": 0.11, "site_moments_μB": {"Pd1": 0.31, "Pd2": 0.19, "Pd3": 0.19, "Pd4": 0.21, "Pd5": 0.3, "Pd6": 0.05, "Pd7": 0.13}, "spin_polarisation_at_fermi_level_percent": -31, "with_spin_orbit": {"sizes_of_spin_moments_μB": {"Pd": {"from": 0.04, "to": 0.24}}, "net_spin_moment_μB_per_formula_unit": 1.8}, "without_it_on_the_same_k_points": {"sizes_of_spin_moments_μB": {"Pd": {"from": 0.04, "to": 0.29}}, "net_spin_moment_μB_per_formula_unit": 2.23}, "list_of_orders": [{"order": "parallel spins", "energy_meV_per_magnetic_atom": 0}, {"order": "spins opposed in all of the Pd4–Pd4 pairs at 4.62 Å", "energy_meV_per_magnetic_atom": 0.7}, {"order": "no moments", "energy_meV_per_magnetic_atom": 3.6}]}, "ground_state": {"method": "r²SCAN", "program": "dft", "energy_above_hull_meV_per_atom": 55}, "notes_on_the_results": {"notes": ["By their coarse meshes of k-points, the list's energies can be several meV off.", "The polarisation is averaged over about 0.1 eV, and is negative since it favours the minority spin.", "The magnetic order is undecided, since the lowest states are too close to rank with confidence. One of them has opposed spins and no net moment, and the values are for another. DFT often gives a metal weak moments that the real one lacks, so this one's may not be real.", "This is the lowest state found from 51 collinear starts. The list's distances and energies, per magnetic atom, are from rougher runs with fewer k-points, on the structure relaxed from parallel spins. With the full k-points, and relaxed only where that promised a gain, the best other state lies 0.3 meV per magnetic atom higher. The atoms that count as magnetic here are 4/7 of the Pd."]}}